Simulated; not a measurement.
{"material": "amorphous Si₅₆Al₂₄B₂₀ oxynitride with 49% N", "nominal_atomic_percent": {"Al": 9.88, "B": 8.23, "N": 28.83, "O": 30.01, "Si": 23.05}, "how_its_cells_were_made": "The learned potential PET-MAD-S 1.6 cooled 6 melts of about 99 atoms (starting temperature 4200 to 4500 K) at 120 K/ps, with its pressure corrected to DFT's, to 45% of their starting temperature, and then to 300 K in a few ps. VASP, in r²SCAN+rVV10 without spin, then relaxed each glass's atoms and volume at 0 K. Springs kept the hot anions from pairing. So fast a quench leaves more disorder than a real glass has, and the composition may really crystallise or unmix.", "caution": "Some of these results are doubtful; see the notes after them.", "cell": "Number 3 of 6. One cell's values scatter about the glass's.", "atoms_in_the_cell": {"Al": 10, "B": 8, "N": 28, "O": 29, "Si": 22}, "structure": {"method": "A learned potential's quench, last relaxed in r²SCAN+rVV10 by our DFT code.", "cubic_cell_side_angstrom": 10.4, "positions_angstrom": {"Al": [[5.1, 9.1, 1.44], [6.25, 3.07, 7.98], [3.21, 10.18, 6.99], [10.09, 4.62, 0.9], [10.27, 9.16, 7.0], [4.56, 0.71, 4.04], [9.79, 4.18, 8.14], [7.51, 6.55, 7.85], [2.57, 8.7, 2.88], [6.16, 2.67, 0.89]], "B": [[10.01, 1.3, 8.31], [6.51, 10.12, 5.13], [1.29, 8.25, 9.21], [0.05, 10.13, 10.08], [2.06, 6.73, 0.61], [4.59, 8.31, 4.59], [0.05, 5.33, 4.67], [1.25, 1.55, 0.02]], "N": [[9.11, 4.2, 9.82], [6.55, 4.47, 0.92], [10.26, 2.48, 7.53], [0.16, 1.16, 9.68], [9.26, 8.0, 2.69], [3.87, 10.08, 2.55], [1.13, 9.55, 3.69], [1.26, 5.88, 3.96], [3.46, 7.65, 4.26], [0.16, 4.03, 5.28], [9.1, 5.87, 4.51], [4.6, 10.37, 0.14], [2.37, 7.15, 9.44], [6.97, 8.85, 1.02], [8.71, 2.2, 4.12], [3.75, 5.14, 5.44], [9.33, 0.07, 7.91], [5.21, 6.98, 1.21], [6.49, 6.19, 6.31], [5.51, 9.24, 4.67], [2.21, 1.5, 0.87], [0.17, 3.7, 2.49], [1.36, 5.54, 0.98], [6.56, 1.02, 4.32], [4.23, 2.52, 4.49], [4.68, 2.24, 1.84], [0.44, 7.86, 8.17], [0.88, 1.73, 4.81]], "O": [[7.23, 2.19, 6.85], [0.92, 5.01, 8.14], [2.41, 7.73, 1.45], [5.11, 4.71, 3.04], [8.93, 5.72, 1.58], [1.21, 9.39, 9.91], [8.73, 5.33, 7.09], [7.5, 6.56, 9.76], [4.28, 6.09, 7.92], [9.46, 9.61, 0.41], [7.22, 10.02, 6.22], [6.67, 10.29, 8.74], [3.56, 8.61, 7.56], [5.84, 2.18, 9.49], [6.99, 6.36, 3.09], [2.77, 3.97, 2.77], [8.05, 8.19, 7.78], [7.42, 1.66, 1.61], [6.8, 4.58, 8.61], [4.96, 3.76, 6.95], [1.89, 6.75, 6.37], [2.46, 2.92, 6.64], [1.4, 10.1, 6.56], [4.3, 0.82, 7.86], [5.4, 7.96, 9.23], [9.59, 8.91, 5.38], [7.14, 3.98, 5.08], [3.24, 0.2, 5.23], [8.74, 10.25, 2.89]], "Si": [[1.48, 4.84, 2.55], [7.42, 2.38, 5.26], [7.85, 5.34, 5.61], [6.36, 7.53, 0.1], [1.58, 0.22, 4.95], [3.95, 7.51, 8.63], [3.72, 0.92, 1.27], [1.38, 6.49, 7.89], [0.87, 2.79, 6.22], [8.6, 6.45, 2.96], [7.59, 4.85, 10.06], [8.51, 9.1, 1.59], [9.92, 9.05, 3.84], [4.99, 5.47, 6.59], [10.28, 2.89, 3.94], [3.73, 3.45, 5.78], [7.8, 9.78, 7.72], [5.92, 5.65, 2.03], [4.22, 3.37, 3.02], [5.28, 0.59, 9.15], [2.6, 6.31, 4.97], [7.83, 1.23, 3.08]]}}, "density": {"method": "The volume that VASP's r²SCAN+rVV10 gave after the learned potential's quench.", "known_error": "It was 4% from the measured density (root mean square) in 45 oxide glasses and dense films.", "g_per_cm3": 2.7}, "thermal_conductivity": {"method": "Calculated by the harmonic theory of Allen and Feldman, in r²SCAN+rVV10 without spin, by our plane-wave PAW DFT code. That relaxed the cell's atoms again at its volume, to 0.003 eV/Å, and found its force constants by perturbation theory, at 500 eV and Γ. They were interpolated to 4×4×4 wavevectors, with the long-ranged forces of the Born charges. A mode's diffusivity sums its couplings to the others by the heat flux, and we gave that sum's delta function a Gaussian's standard deviation of 1.8 meV, which is four spacings of the lower half of the modes. The modes have Bose–Einstein statistics, and the structure is frozen at every temperature. Anharmonicity, the long free paths of sound waves, any electrons' heat and a film's interfaces are left out.", "known_error": "It usually reads low, and it failed its check on films. For about 55 bulk oxide glasses at room temperature, it gave a median 0.8 of the measured value, and 0.65 to 1.1 for eight in ten. About a quarter of those were measured as diffusivities, which we multiplied by our own heat capacities. For 19 oxide and nitride films the median was 0.8 too, but that range was 0.5 to 1.6, and it predicted the changes between one laboratory's films no better than assuming none. In–Zn and In–Ga–Zn oxides read 0.45 to 0.75, and no oxide of Hf or Zr could be checked. Other temperatures are nearly unchecked, and the cold values can be much lower still, as Si₃N₄'s was at 100 K.", "at_300_k_w_per_m_k": 1.15, "along_x_y_and_z_at_300_k_w_per_m_k": [1.19, 1.09, 1.18], "by_temperature_w_per_m_k": {"100 K": 0.468, "150 K": 0.72, "200 K": 0.908, "250 K": 1.05, "300 K": 1.15, "400 K": 1.3, "500 K": 1.38, "600 K": 1.44}}, "dielectric_response": {"method": "Perturbation theory in r²SCAN+rVV10 by our DFT code, on a shifted 2×2×2 mesh, with the ions' part from the harmonic modes at Γ. One soft mode can dominate that part in a cell.", "known_error": "These weren't themselves checked against measurements. In 356 oxide cells both constants were a median 2% above those of a method in VASP, whose static constant erred by about 25% against measured oxides. That one was 1.6 to 1.8 times too high for five of nine films with much La or Zr, and only 0.4 to 0.6 of the four highest measured constants, those of Nb₂O₅, SrTa₂O₆, LaLuO₃ and a bismuth borate.", "electronic_dielectric_constant": 3.18, "static_dielectric_constant": 6.99, "mean_born_charges_e": {"Al": 2.82, "B": 2.14, "N": -2.19, "O": -1.9, "Si": 3.23}}, "notes_on_the_results": {"caution": ["In this cell, as last relaxed in r²SCAN+rVV10 by our DFT code, boron has only two neighbours within 2 Å at 2 of 8 sites. The learned potential's fast quench often leaves such atoms, which a real glass needn't have. In r²SCAN+rVV10, cells with them typically have a harmonic mode at 1,800 to 2,100 cm⁻¹, which cells without them lack."]}, "run_times": ["r²SCAN+rVV10 relaxation, perturbation theory with a field and Allen–Feldman sums in our DFT code (97 atoms): 397 s on 16 vCPUs (AMD EPYC)."]}